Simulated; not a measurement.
{"formula": "InAl3N4", "space_group": "Cm", "property": "a calculation that gave no result", "of": {"calculation": "a search for hops corrected by DFT", "settings": {"ion": "N", "by": "vacancy", "directions": 1}}, "method": {"name": "a search for hops corrected by DFT, for the crystal as relaxed in r²SCAN", "program": "UPET 0.3.1, and the DFT code"}, "notes": ["The remaining notes are on the crystal's structure and ground state.", "The gap in r²SCAN is typically 20 to 30% too narrow, by our tests."], "structure": {"cell": {"a": 11.774, "b": 3.202, "c": 5.575, "beta": 117.84}, "sites": [["In", "2a", 0, 0, 0], ["Al", "2a", 0.2443, 0, 0.5813], ["Al", "2a", 0.4968, 0, 0.5036], ["Al", "2a", 0.7546, 0, 0.0932], ["N", "2a", 0.2037, 0, 0.2049], ["N", "2a", 0.4232, 0, 0.734], ["N", "2a", 0.6861, 0, 0.6944], ["N", "2a", 0.9375, 0, 0.2983]], "relaxed_in": "r²SCAN", "starting_structure": "an ordered model of a disordered alloy, made by putting other elements into a structure from the Materials Project or the Crystallography Open Database and relaxing it with the learned potential PET-OMat"}, "ground_state": {"method": "r²SCAN", "program": "dft", "energy_above_hull_meV_per_atom": 85, "magnetic_order": "none"}, "notes_on_the_results": {"notes": ["No barrier is given for N by vacancies, since DFT didn't settle the saddle in 10 steps from the learned potential's structure. The search ran in the learned potential PET-MAD, in a supercell of 72 atoms that repeats every 9.6 Å, with the crystal's lattice held. The vacancy is made by removing N³⁻, against a uniform background charge. A real vacancy may take a lower charge than that. As the potential relaxes it in this supercell, without DFT, the vacancy is lowest at N2. It is 1.33 eV higher at N4, 1.38 eV higher at N1 and 3.01 eV higher at N3. In r²SCAN, N2 is the lowest, and N4 is 0.88 eV higher and N1 is 0.91 eV higher. Energies are counted from the vacancy's lowest form, and the potential's values, in the same supercell, are in brackets. Those come from structures that the potential relaxed and DFT didn't. The vacancy's hops calculated in r²SCAN are one from N1 to N1, of 3.20 Å along b, with its saddle at 2.89 eV (5.25); one from N2 to N4, of 3.46 Å, at 3.23 eV (5.62); one from N2 to N4, of 2.98 Å, at 3.31 eV (4.55); one from N2 to N2, of 3.20 Å along b, at 3.38 eV (4.95); one from N4 to N1, of 3.01 Å, at 3.49 eV (5.04). DFT's steps broke off before they had settled the saddle at 3.23 eV, so that energy is only the last step's, and is no result. The potential's own energies, on structures that it relaxed and DFT didn't, give 4.55 eV in this supercell. Taken as they stand, DFT's give a path along b at 2.89 eV. That figure comes from a run that broke down, so it is no result. In the supercell the potential has 6.14 eV for the saddle that limits its own easiest path, and on the same structures, with no atom moved, a second potential, PET-OMat, has 6.53 eV."]}, "run_times": {"this_calculation": ["The learned potential PET-MAD, relaxations and nudged elastic bands for a vacancy's hops (71 atoms, at least 17 paths, minima and saddles relaxed again with 287 atoms): 29 min on 16 vCPUs (AMD EPYC).", "The learned potential PET-MAD, finite-difference Hessian to precondition DFT's steps, 8 runs (71 atoms): 55 to 88 s each on 4 vCPUs, summing to 9.8 min.", "r²SCAN single point, 53 runs (71 atoms, 1 k-point, charged cell): 8 to 22 s each on 4 vCPUs, summing to 14 min.", "Together these used 9.3 vCPU-hours."]}}